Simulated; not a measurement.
{"formula": "BaMgF4", "space_group": "Cmc2_1", "property": "relaxed structure and ground state", "method": {"name": "rVV10", "program": "VASP 6.6.1", "in_general": "The crystal is relaxed with density functional theory in VASP, a plane-wave PAW code, using rVV10, a nonlocal van der Waals functional, with spin. DFT starts from a learned potential's guess (PET-MAD or PET-OMat) where that lies near the starting structure, and from the starting structure too where the guess goes far. A few collinear magnetic orders are tried wherever a moment survives, and the relaxation keeps the starting symmetry unless such an order lowers it. All this is at 0 K, for perfectly ordered crystals, without zero-point energy, spin–orbit coupling or a Hubbard U. VASP gives the energies, forces and stresses, and our own optimiser moves the atoms and the cell, with the stress corrected for the finite cutoff."}, "values": {"volume_Å3_per_atom": 14.77, "density_g_per_cm3": 4.45, "formation_energy_eV_per_atom": -3.893, "band_gap_eV": 6.72, "least_direct_gap_eV": 6.76, "magnetic_order": "none"}, "structure": {"cell": {"a": 4.151, "b": 14.561, "c": 5.864}, "sites": [["Ba", "4a", 0, 0.1482, 0], ["Mg", "4a", 0, 0.4141, 0.0375], ["F", "4a", 0, 0.0786, 0.5469], ["F", "4a", 0, 0.3029, 0.2343], ["F", "4a", 0, 0.3332, 0.7716], ["F", "4a", 0, 0.4741, 0.3507]], "relaxed_in": "rVV10", "starting_structure": "a measured one from the Crystallography Open Database", "before_relaxation": {"space_group": "Cmc2_1", "cell": {"a": 4.127, "b": 14.515, "c": 5.82}, "sites": [["Ba", "4a", 0, 0.1483, 0], ["Mg", "4a", 0, 0.4145, 0.0342], ["F", "4a", 0, 0.0789, 0.5434], ["F", "4a", 0, 0.3045, 0.2297], ["F", "4a", 0, 0.3347, 0.7692], ["F", "4a", 0, 0.4755, 0.345]]}}, "measured": ["Measured at 250 K: a = 4.127 Å, b = 14.515 Å and c = 5.820 Å (Posse et al., Acta Crystallographica B, 2009; COD 2104451). The relaxed volume is 1.7% larger. In the measured cell, the relaxed fractional coordinates put every atom within 0.03 Å of its measured place."], "notes_on_the_results": {"notes": ["Relaxed BaMgF₄: space group Cmc2_1, 12 atoms in the primitive cell, 14.77 Å³ per atom, 4.45 g/cm³", "Neighbours: Ba has 11 F at 2.63 to 3.36 Å [2 more F at 3.87 Å]. Mg has 6 F at 1.95 to 2.08 Å [MgF₆ octahedron, angles 80 to 98°]. F1 has 2 Mg at 2.08 Å (173° apart) and 3 Ba (1 at 2.84, 1 at 3.31 and 1 at 3.36 Å). F2 has 1 Mg at 1.99 Å and 3 Ba (1 at 2.64 and 2 at 2.69 Å). F3 has 1 Mg at 1.95 Å and 3 Ba (2 at 2.63 and 1 at 3.01 Å). F4 has 2 Mg at 1.96 and 2.03 Å (149° apart) and 2 Ba at 2.87 Å. The shortest Ba–Mg distance is 3.53 Å and Mg–Mg 3.85 Å.", "Formation energy: −3.893 eV per atom, from bcc Ba (space group Im-3m), hcp Mg (space group P6_3/mmc) and F₂ molecules.", "Magnetism: no moments survive from a start with parallel spins.", "Band gap (rVV10): 6.72 eV, indirect, from a point near k = (0.46, 0.02, 0) to Γ. The least direct gap is 6.76 eV, at Γ. Here k is in the reciprocal axes of the conventional cell."]}, "run_times": {"this_calculation": ["VASP, rVV10 single point, 2 runs (12 atoms): 44 s (36 k-points, spin-polarised, light settings) and 70 s (144 k-points) on 16 vCPUs.", "The learned potential PET-OMat, finite-difference Hessian to precondition DFT's relaxation (12 atoms): 12 s on 4 vCPUs (AMD EPYC).", "VASP, rVV10 relaxation (12 atoms, 36 k-points, 3 steps): 2.2 min on 16 vCPUs (AMD EPYC).", "VASP, rVV10 single point with band energies (12 atoms, 48 k-points, bands at 125 k-points): 2.4 min on 16 vCPUs (Intel Xeon).", "Together these used 1.8 vCPU-hours."]}}